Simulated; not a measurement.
{"property": "formation energy and charge levels of a defect in a 2D semiconductor or insulator", "host": "monolayer MoTe₂ (2H)", "formula": "MoTe2", "defect": "Si on a site of Mo beside a vacancy on a site of Te", "symbol": "Si_Mo–v_Te", "series": ["Atoms on a site of Mo, beside a vacancy on a site of Te, in monolayer MoTe₂, with what is put in changing", "Monolayers with Si on the site of a cation beside a vacancy on the site of an anion, with the host changing"], "method": "Plane-wave PAW DFT in our DFT code, on a free-standing monolayer that repeats only in its plane, with no symmetry and no vibrations. r²SCAN+rVV10 made 105 rough relaxations in a cell of 36 sites at one k-point, from different sites, remade bonds, random moves and net spins, and from the lowest neutral shapes among 120 relaxations in a learned potential. The search had no starts from the learned potential PET-MAD. In 3,051 other cases its starts gave a neutral form over 0.1 eV (4% of a typical gap) below the other first starts' in 1.0%, and such a form of another defect in 2.4%. That test covered only neutral states. r²SCAN+rVV10 relaxed the lowest few at each charge in the main cell of 108 sites at Γ, and HSE06, which has no dispersion here, relaxed the lowest few of those, and each charge's shape at the next. r²SCAN+rVV10 also tried HSE06's lowest. rev-vdW-DF2 relaxed only r²SCAN+rVV10's lowest, or failing that HSE06's. Each of these three functionals has its own lattice, which is held. Forces were brought under 0.025 eV/Å. The charges from −2 to +2 were tried. The screened hybrid is a single point on HSE06's structure. It is r²SCAN with a share of exact exchange that follows the sheet's calculated screening, from 5% at short range to 100% at long range. Spin–orbit coupling is only in the values that name it, which are single points with any moment along the normal. Each listed charge's lowest state in the main cell was tested by our DFT code's search for lower electronic states. A charged cell is corrected to a lone defect by our own form of the dielectric-slab correction (after Komsa and others, Phys. Rev. X 4, 031044), with r²SCAN+rVV10's static polarisabilities and the far atoms' potentials.", "lab_check_and_known_error": "This kind missed its lab check for levels, sites and ionisation energies, and passed it for the type of doping. The levels were measured by tunnelling in Mo and W dichalcogenides on substrates, while these sheets are free, and are themselves uncertain by 0.1 to 0.35 eV. With spin–orbit shifts added, HSE06's one-electron levels missed 21 measured depths by 0.30 eV on average (14% of the gap, against a mark of 10%), mostly by being shallower, and ordered 87% of clearly different pairs rightly. Its charge transition levels missed 12 by 0.29 eV (15%), the screened hybrid's by 0.27 (14%), and both ordered only 55% rightly. HSE06 had the measured type of doping in 24 of 26 cases, and the site, shape or spin in 10 of 14, some of them measured on thicker crystals, and two hosts' ionisation energies missed by 3% on average. Before doubtful measurements were set aside those were 25 of 29, 10 of 15 and, for three hosts, 6%. No formation energy was checked against a measurement. In r²SCAN+rVV10, and mostly in Mo and W dichalcogenides, a cell about twice as large moved formation energies and levels by 0.02 eV on average (under 1% of the mean energy or gap), though a shallow carrier's can move by 0.2. In that functional VASP repeated 49 formation energies to 0.02 eV on average (0.7% of their mean size), and 99 levels to under 0.01 eV (0.3% of the gap). In 59 cases from across this kind, a search with three times the starts found an HSE06 state that was over 0.1 eV lower (4% of a typical gap) at 10 of 195 charges, by up to 0.85 eV, though at none in a Mo or W dichalcogenide.", "definitions": "A defect counts as named while its guests stay near their sites and no other atom leaves its own by most of a bond. Other defects of the same atoms, such as swaps, weren't searched in full. Charge transition levels are thermodynamic, between the lowest shapes and spins found at each charge, and include the weakly screened energy of charging a sheet in vacuum. Of the band gaps, only the screened hybrid's and G₀W₀'s have that energy too, so a level just beyond another method's edge (a negative depth) can be inside a free sheet's gap. The screened hybrid's depths can be a few tenths of an eV too large, as its gap is mostly wider than G₀W₀'s and lacks spin–orbit coupling. A substrate or a dielectric would narrow the gap, and make donors and acceptors shallower. A carrier spreads over the cell if its mean weight on the outer half of the atoms is over 60% of that on all. A charge that is only such a carrier isn't counted, and a method that doesn't hold a charge has no value for its levels. A defect that is positive at mid-gap acts as a donor, and one that is negative as an acceptor, while a neutral one may still be a deep trap. There two charges are given where a level lies within 0.1 eV, and a neutral defect's spread carrier counts as given up. The screening length is 2π times the in-plane polarisability. One-electron levels are Kohn–Sham eigenvalues above that method's valence band, aligned by the far atoms with no charge correction. They're among the ten bands on either side of the last filled one, less those that spread over the cell. Without spin or spin–orbit coupling each holds two electrons. HSE06's solid reservoirs have r²SCAN+rVV10's cells, which are scaled to its own minimum unless they hold layers, chains or molecules. In a limit that is rich in one of the host's elements, the monolayer sets the other's, and no further compound is considered. A method in which the monolayer is unstable against its elements has no such limits. Heights count from the bent sheet, and nearest atoms are in Å from the defect's middle, with z along the normal. Moments are Hirshfeld's. A small v is a vacancy.", "notes": ["Si_Mo–v_Te(+1) has opposed moments in HSE06, which favours them, so it may be a broken-symmetry stand-in for the true spin state. Its largest moment is 1.2 μB there, and 1.0 in r²SCAN+rVV10.", "Si_Mo–v_Te(0) has opposed moments in HSE06, which favours them, so it may be a broken-symmetry stand-in for the true spin state. Its largest moment is 1.2 μB there, and 1.0 in r²SCAN+rVV10.", "Si_Mo–v_Te(-1) has opposed moments in HSE06, which favours them, so it may be a broken-symmetry stand-in for the true spin state. Its largest moment is 1.2 μB there, and 0.9 in r²SCAN+rVV10.", "Si_Mo–v_Te(-2) has another spin within 0.05 eV in HSE06, so its spin is undecided.", "Si_Mo–v_Te(-2) has opposed moments in HSE06, which favours them, so it may be a broken-symmetry stand-in for the true spin state. Its largest moment is 1.2 μB there, and 0.0 in r²SCAN+rVV10, where a search found a state only 16 meV lower, probably with moments.", "In HSE06 the level to the charge +2 lies well inside the valence band, and isn't listed."], "host_values": {"lattice_constants_Å": {"HSE06": [3.512], "r²SCAN+rVV10": [3.54], "rev-vdW-DF2": [3.538]}, "bonds_in_HSE06_Å": {"Mo–Te": [2.7]}, "band_gap_eV": {"HSE06": 1.57, "screened hybrid": 1.9, "r²SCAN+rVV10": 1.17, "rev-vdW-DF2": 1.11, "r²SCAN+rVV10 with spin–orbit coupling": 1.04, "G₀W₀ from r²SCAN, on HSE06's structure": 1.67}, "valence_band_from_the_vacuum_eV": {"HSE06": -5.22, "screened hybrid": -5.4, "r²SCAN+rVV10": -5.08, "rev-vdW-DF2": -5.08, "r²SCAN+rVV10 with spin–orbit coupling": -4.95}, "static_screening_length_in_r²SCAN+rVV10_Å": 67.6, "carriers_trapped_by_the_perfect_sheet": {"about": "In the same cells and methods, the sheet with no defect was searched for a pair of holes or of electrons that traps itself, from joined atoms and broken bonds, and in HSE06 for a single carrier, from a few distortions. A positive depth means that they are lower trapped than in the band, and a negative one that the state is metastable. No barrier to trapping was calculated, and none of this was checked against a measurement.", "states": [{"carriers": "an electron", "structure_in_HSE06": "No bond is made or broken. The largest moment is 0.78 μB, on Mo.", "transition": "(0/-1)", "below_the_conduction_band_eV": {"HSE06": -0.06, "screened hybrid": 0.02}}, {"carriers": "two electrons", "structure_in_HSE06": "No bond is made or broken. The largest moment is 0.80 μB, on Mo.", "transition": "(0/-2)", "below_the_conduction_band_eV": {"HSE06": -0.33, "screened hybrid": -0.24}}]}, "formation_energy_eV_per_formula_unit": {"HSE06": -1.0, "r²SCAN+rVV10": -0.66, "rev-vdW-DF2": -0.53}}, "formation_energy_when_neutral_eV": {"from diamond-structure Si, bcc Mo and solid Te (P3_121)": {"HSE06": 3.85, "r²SCAN+rVV10": 3.7, "rev-vdW-DF2": 3.71}, "on the two limits": "They are lower bounds, since a guest's own compounds with the host's elements may form first, which can raise them by several eV.", "Mo-rich, with Si from diamond-structure Si": {"HSE06": 3.35, "r²SCAN+rVV10": 3.37, "rev-vdW-DF2": 3.44}, "Te-rich, with Si from diamond-structure Si": {"HSE06": 2.85, "r²SCAN+rVV10": 3.04, "rev-vdW-DF2": 3.18}}, "energy_to_part_it_into_its_two_neutral_defects_eV": {"HSE06": 1.87, "r²SCAN+rVV10": 1.81, "rev-vdW-DF2": 1.55}, "charge_with_the_Fermi_level_at_mid_gap": {"HSE06": "0 or -1", "screened hybrid": "0 or -1", "r²SCAN+rVV10": "0 or -1", "rev-vdW-DF2": "0 or -1"}, "charges_stable_within_the_gap": {"HSE06": [1, 0, -1], "screened hybrid": [1, 0, -1]}, "charge_transition_levels": [{"transition": "(+1/0)", "from_the_vacuum_eV": {"HSE06": -5.02, "screened hybrid": -4.98, "r²SCAN+rVV10": -5.04, "rev-vdW-DF2": -5.11, "r²SCAN+rVV10 with spin–orbit coupling": -5.01}, "above_the_valence_band_eV": {"HSE06": 0.2, "screened hybrid": 0.42, "r²SCAN+rVV10": 0.03, "rev-vdW-DF2": -0.03, "r²SCAN+rVV10 with spin–orbit coupling": -0.07}, "below_the_conduction_band_eV": {"HSE06": 1.37, "screened hybrid": 1.48, "r²SCAN+rVV10": 1.14, "rev-vdW-DF2": 1.13, "r²SCAN+rVV10 with spin–orbit coupling": 1.11}}, {"transition": "(0/-1)", "from_the_vacuum_eV": {"HSE06": -4.44, "screened hybrid": -4.38, "r²SCAN+rVV10": -4.4, "rev-vdW-DF2": -4.49, "r²SCAN+rVV10 with spin–orbit coupling": -4.38}, "above_the_valence_band_eV": {"HSE06": 0.78, "screened hybrid": 1.02, "r²SCAN+rVV10": 0.67, "rev-vdW-DF2": 0.59, "r²SCAN+rVV10 with spin–orbit coupling": 0.56}, "below_the_conduction_band_eV": {"HSE06": 0.79, "screened hybrid": 0.89, "r²SCAN+rVV10": 0.5, "rev-vdW-DF2": 0.51, "r²SCAN+rVV10 with spin–orbit coupling": 0.47}}, {"transition": "(-1/-2)", "from_the_vacuum_eV": {"HSE06": -3.46, "screened hybrid": -3.42, "r²SCAN+rVV10": -3.44, "rev-vdW-DF2": -3.6, "r²SCAN+rVV10 with spin–orbit coupling": -3.43}, "above_the_valence_band_eV": {"HSE06": 1.76, "screened hybrid": 1.98, "r²SCAN+rVV10": 1.64, "rev-vdW-DF2": 1.48, "r²SCAN+rVV10 with spin–orbit coupling": 1.52}, "below_the_conduction_band_eV": {"HSE06": -0.19, "screened hybrid": -0.08, "r²SCAN+rVV10": -0.47, "rev-vdW-DF2": -0.37, "r²SCAN+rVV10 with spin–orbit coupling": -0.48}, "notes_on_the_results": {"caution": ["In HSE06 and the screened hybrid the perfect sheet's own level for trapped electrons is deeper than this one or within 0.2 eV of it, so in this step the defect holds them little better, if at all."]}}], "agreement_of_the_methods": "HSE06, r²SCAN+rVV10 and rev-vdW-DF2 agree on the sign of the formation energy from the elements, and span 0.15 eV, or 4% of the largest. HSE06, screened hybrid, r²SCAN+rVV10 and rev-vdW-DF2 agree on its charge at mid-gap, though a level lies close to there. From the vacuum, the 4 functionals' (+1/0) levels span 0.13 eV, or 8% of HSE06's gap. From the vacuum, the 4 functionals' (0/-1) levels span 0.11 eV, or 7% of HSE06's gap. From the vacuum, the 4 functionals' (-1/-2) levels span 0.18 eV, or 11% of HSE06's gap.", "states": [{"charge": 1, "method": "HSE06", "net_spin_μB": 3, "structure": "One Te lies 1.78 Å inwards and 0.18 Å sideways from a site of Te, with 2 Mo at 2.56 Å and 1 Si at 2.84 Å. One Si lies 0.99 Å sideways from a site of Mo, with 5 Te at 2.60 (×4) and 2.84 Å and 2 Mo at 2.74 Å. A site of Te is empty, and around it Mo–Mo is 4.23 Å, against 3.51 Å in the perfect sheet. Of the host's atoms, these have drawn together: Mo–Mo from 3.51 to 3.14 Å (×2).", "largest_moments_μB": ["Mo 1.17", "Mo 1.15", "Mo -0.39", "Mo 0.27", "Mo 0.27", "Mo 0.21", "Mo 0.21"], "Bader_charges_e": ["Te -0.33", "Si +0.65"], "one_electron_levels_in_the_gap_eV": {"HSE06": ["1.26: up, empty, 72% on Mo, 27% on Te", "1.37 (×2): up, empty, 51% on Mo, 48% on Te", "1.40: up, empty, 61% on Mo, 38% on Te", "0.66: down, empty, 65% on Mo, 32% on Te", "0.92: down, empty, 71% on Mo, 28% on Te", "1.44: down, empty, 75% on Mo, 25% on Te", "1.57: down, empty, 60% on Mo, 37% on Te"], "r²SCAN+rVV10 with spin–orbit coupling": ["0.24: empty", "0.44: empty", "0.81: empty", "0.84: empty", "0.94 (×2): empty", "0.99: empty"]}, "charge_correction_eV": 0.65, "nearest_atoms": ["Te 0.00 0.62 0.02", "Si 0.00 -2.22 0.01", "Mo 2.11 2.06 0.00", "Mo -2.12 2.06 0.01", "Te 1.88 -2.21 1.80", "Te 1.87 -2.20 -1.78", "Te -1.88 -2.21 1.80", "Te -1.87 -2.20 -1.79", "Mo -1.74 -4.33 0.01", "Mo 1.74 -4.33 0.01", "Te 1.76 3.86 -1.89", "Te -1.76 3.86 -1.89", "Te 1.76 3.87 1.90", "Te -1.76 3.87 1.90", "Te 0.00 -5.31 1.83", "Te 0.00 -5.30 -1.82", "Te 3.59 0.78 -1.84", "Te -3.59 0.78 -1.84", "Te 3.59 0.78 1.85", "Te -3.60 0.78 1.85", "Mo 3.68 -1.20 0.01", "Mo -3.68 -1.20 0.01", "Mo 0.00 4.71 0.00"], "next_states_found": [{"higher_by_eV": {"HSE06": 0.07}, "net_spin_μB": 1, "structure": "One Te lies 1.79 Å inwards and 0.14 Å sideways from a site of Te, with 2 Mo at 2.56 Å and 1 Si at 2.86 Å. One Si lies 0.98 Å sideways from a site of Mo, with 5 Te at 2.59 (×4) and 2.86 Å and 2 Mo at 2.74 Å. A site of Te is empty, and around it Mo–Mo is 4.28 Å, against 3.51 Å in the perfect sheet. Of the host's atoms, these have drawn together: Mo–Mo from 3.51 to 3.13 Å (×2). Its moments are opposed (a broken-symmetry state), so this isn't a true gap between multiplets."}, {"higher_by_eV": {"HSE06": 0.3}, "net_spin_μB": 1, "structure": "One Si lies 0.09 Å along the normal and 1.15 Å sideways from a site of Mo, with 4 Te at 2.56 (×2) and 2.58 (×2) Å and 2 Mo at 2.67 Å. From it, that site's other neighbours are 1 Te at 3.34 Å. A site of Te is empty, and around it Mo–Mo is 3.67 Å, against 3.51 Å in the perfect sheet. The two sites are 2.71 Å apart. Its moments are opposed (a broken-symmetry state), so this isn't a true gap between multiplets."}]}, {"charge": 0, "method": "HSE06", "net_spin_μB": 2, "structure": "One Te lies 1.79 Å inwards and 0.22 Å sideways from a site of Te, with 2 Mo at 2.55 and 2.57 Å and 1 Si at 2.78 Å. One Si lies 0.97 Å sideways from a site of Mo, with 5 Te at 2.59 (×4) and 2.78 Å and 2 Mo at 2.74 and 2.76 Å. A site of Te is empty, and around it Mo–Mo is 4.20 Å, against 3.51 Å in the perfect sheet. Of the host's atoms, these have drawn together: Mo–Mo from 3.51 to 3.15 Å.", "largest_moments_μB": ["Mo 1.24", "Mo 1.08", "Mo -0.46", "Mo -0.34", "Mo 0.26", "Mo 0.20", "Te -0.14"], "Bader_charges_e": ["Te -0.34", "Si +0.66"], "one_electron_levels_in_the_gap_eV": {"HSE06": ["0.15: up, filled, 67% on Mo, 32% on Te", "1.30: up, empty, 70% on Mo, 29% on Te", "1.40: up, empty, 61% on Mo, 39% on Te", "1.45: up, empty, 54% on Te, 44% on Mo", "0.19: down, filled, 69% on Mo, 30% on Te", "0.85: down, empty, 70% on Mo, 28% on Te", "1.53: down, empty, 75% on Mo, 25% on Te"], "r²SCAN+rVV10 with spin–orbit coupling": ["0.11: filled", "0.39: empty", "0.90 (×2): empty", "1.02 (×2): empty"]}, "nearest_atoms": ["Te 0.01 0.58 0.00", "Si -0.01 -2.20 0.01", "Mo 2.11 2.03 0.00", "Mo -2.10 2.07 0.00", "Te 1.86 -2.19 1.79", "Te 1.86 -2.18 -1.79", "Te -1.89 -2.21 1.81", "Te -1.89 -2.21 -1.80", "Mo -1.74 -4.31 0.00", "Mo 1.75 -4.31 0.00", "Te 1.77 3.87 -1.88", "Te 1.77 3.87 1.88", "Te -1.76 3.87 -1.90", "Te -1.76 3.87 1.90", "Te 0.01 -5.29 1.82", "Te 0.01 -5.29 -1.81", "Te -3.59 0.78 1.84", "Te -3.59 0.78 -1.83", "Te 3.60 0.79 1.85", "Te 3.60 0.78 -1.85", "Mo 3.65 -1.20 0.00", "Mo -3.67 -1.21 0.00", "Mo -0.01 4.71 0.00"], "next_states_found": [{"higher_by_eV": {"HSE06": 0.11}, "net_spin_μB": 0, "structure": "One Te lies 1.79 Å inwards and 0.17 Å sideways from a site of Te, with 2 Mo at 2.54 and 2.58 Å and 1 Si at 2.84 Å. One Si lies 0.98 Å sideways from a site of Mo, with 5 Te at 2.59 (×4) and 2.84 Å and 2 Mo at 2.75 Å. A site of Te is empty, and around it Mo–Mo is 4.29 Å, against 3.51 Å in the perfect sheet. Of the host's atoms, these have drawn together: Mo–Mo from 3.51 to 3.13 Å. Its moments are opposed (a broken-symmetry state), so this isn't a true gap between multiplets."}]}, {"charge": -1, "method": "HSE06", "net_spin_μB": 1, "structure": "One Te lies 1.78 Å inwards and 0.23 Å sideways from a site of Te, with 2 Mo at 2.56 Å and 1 Si at 2.76 Å. One Si lies 0.97 Å sideways from a site of Mo, with 5 Te at 2.60 (×4) and 2.76 Å and 2 Mo at 2.77 Å. A site of Te is empty, and around it Mo–Mo is 4.23 Å, against 3.51 Å in the perfect sheet.", "largest_moments_μB": ["Mo 1.17", "Mo 1.14", "Mo -0.51", "Mo -0.50", "Mo -0.33", "Te -0.15", "Mo -0.08"], "Bader_charges_e": ["Te -0.34", "Si +0.67"], "one_electron_levels_in_the_gap_eV": {"HSE06": ["0.15: up, filled, 69% on Mo, 30% on Te", "0.21: up, filled, 63% on Mo, 35% on Te", "1.42: up, empty, 69% on Mo, 30% on Te", "1.52: up, empty, 54% on Te, 44% on Mo", "0.14: down, filled, 68% on Mo, 31% on Te", "0.28: down, filled, 71% on Mo, 27% on Te", "1.55: down, empty, 67% on Mo, 32% on Te"], "r²SCAN+rVV10 with spin–orbit coupling": ["0.08 (×2): filled", "0.13: filled", "0.24: filled", "0.93: empty", "0.96: empty"]}, "charge_correction_eV": 0.62, "nearest_atoms": ["Te 0.00 0.57 0.01", "Si 0.00 -2.19 0.02", "Mo 2.11 2.02 0.00", "Mo -2.12 2.03 0.00", "Te 1.88 -2.19 1.81", "Te -1.88 -2.19 1.81", "Te 1.87 -2.19 -1.78", "Te -1.87 -2.19 -1.78", "Mo 1.79 -4.30 0.01", "Mo -1.79 -4.30 0.01", "Te 1.77 3.86 -1.88", "Te -1.77 3.86 -1.88", "Te 1.77 3.86 1.88", "Te -1.77 3.87 1.88", "Te 0.00 -5.27 1.80", "Te 0.00 -5.27 -1.78", "Te 3.60 0.78 -1.85", "Te -3.60 0.77 -1.85", "Te 3.60 0.78 1.86", "Te -3.60 0.78 1.86", "Mo 3.67 -1.20 0.01", "Mo -3.67 -1.21 0.01", "Mo 0.00 4.69 0.00"], "next_states_found": [{"higher_by_eV": {"HSE06": 0.39}, "net_spin_μB": 3, "structure": "One Si lies 0.15 Å along the normal and 0.83 Å sideways from a site of Mo, with 5 Te at 2.58, 2.60 (×3) and 2.75 Å and 2 Mo at 2.86 and 2.88 Å. A site of Te is empty, and around it Mo–Mo is 4.12 Å, against 3.51 Å in the perfect sheet. The two sites are 2.71 Å apart. Its moments are opposed (a broken-symmetry state), so this isn't a true gap between multiplets."}]}, {"charge": -2, "method": "HSE06", "net_spin_μB": 0, "structure": "One Te lies 1.79 Å inwards and 0.17 Å sideways from a site of Te, with 2 Mo at 2.59 Å and 1 Si at 2.70 Å. One Si lies 0.84 Å sideways from a site of Mo, with 5 Te at 2.59 (×4) and 2.70 Å and 2 Mo at 2.85 Å. A site of Te is empty, and around it Mo–Mo is 4.36 Å, against 3.51 Å in the perfect sheet.", "largest_moments_μB": ["Mo 1.24", "Mo -1.24", "Mo -0.51", "Mo 0.51", "Mo -0.07", "Mo 0.07"], "Bader_charges_e": ["Te -0.43", "Si +0.75"], "one_electron_levels_in_the_gap_eV": {"HSE06": ["0.04: up, filled, 67% on Mo, 31% on Te", "0.22: up, filled, 68% on Mo, 30% on Te", "0.38 (×2): up, filled, 62% on Mo, 38% on Te", "0.04: down, filled, 67% on Mo, 31% on Te", "0.22: down, filled, 68% on Mo, 30% on Te", "0.38 (×2): down, filled, 62% on Mo, 38% on Te"], "r²SCAN+rVV10 with spin–orbit coupling": ["0.17 (×2): filled", "0.29 (×2): filled", "0.56 (×2): filled"]}, "charge_correction_eV": 2.56, "nearest_atoms": ["Te 0.00 0.59 0.00", "Si 0.00 -2.11 0.00", "Te 1.87 -2.23 -1.79", "Te -1.87 -2.23 1.80", "Te -1.87 -2.23 -1.79", "Mo -2.18 2.00 0.00", "Te 1.87 -2.22 1.80", "Mo 2.18 2.00 0.00", "Mo 1.79 -4.33 0.00", "Mo -1.79 -4.34 0.00", "Te -1.76 3.81 1.89", "Te 1.76 3.81 1.89", "Te -1.76 3.81 -1.89", "Te 1.76 3.81 -1.89", "Te -3.61 0.72 1.86", "Te 3.61 0.72 1.86", "Te -3.61 0.72 -1.86", "Te 3.61 0.72 -1.86", "Te 0.00 -5.30 1.79", "Te 0.00 -5.30 -1.78", "Mo 3.67 -1.25 0.00", "Mo -3.67 -1.25 0.00", "Mo 0.00 4.64 0.00"], "next_states_found": [{"higher_by_eV": {"HSE06": 0.02}, "net_spin_μB": 2, "structure": "One Te lies 1.79 Å inwards and 0.15 Å sideways from a site of Te, with 2 Mo at 2.58 Å and 1 Si at 2.76 Å. One Si lies 0.88 Å sideways from a site of Mo, with 5 Te at 2.59 (×4) and 2.76 Å and 2 Mo at 2.82 Å. A site of Te is empty, and around it Mo–Mo is 4.48 Å, against 3.51 Å in the perfect sheet. Of the host's atoms, these have drawn together: Mo–Mo from 3.51 to 3.14 Å (×2). Its moments are opposed (a broken-symmetry state), so this isn't a true gap between multiplets."}, {"higher_by_eV": {"HSE06": 0.18}, "net_spin_μB": 4, "structure": "One Te lies 1.79 Å inwards and 0.12 Å sideways from a site of Te, with 2 Mo at 2.58 Å and 1 Si at 2.78 Å. One Si lies 0.87 Å sideways from a site of Mo, with 5 Te at 2.59 (×4) and 2.78 Å and 2 Mo at 2.83 Å. A site of Te is empty, and around it Mo–Mo is 4.61 Å, against 3.51 Å in the perfect sheet. Of the host's atoms, these have drawn together: Mo–Mo from 3.51 to 3.06 Å (×2). Its moments are opposed (a broken-symmetry state), so this isn't a true gap between multiplets."}]}], "lowest_neutral_shapes_of_the_search": [{"method": "r²SCAN+rVV10, roughly, in the small cell", "above_the_lowest_eV": 0.0, "net_spin_μB": 2, "structure": "One Te lies 1.79 Å inwards and 0.23 Å sideways from a site of Te, with 2 Mo at 2.54 and 2.61 Å and 1 Si at 2.80 Å. One Si lies 0.98 Å sideways from a site of Mo, with 5 Te at 2.62 (×4) and 2.80 Å and 2 Mo at 2.75 Å. A site of Te is empty, and around it Mo–Mo is 4.23 Å, against 3.54 Å in the perfect sheet. Of the host's atoms, these have drawn together: Mo–Mo from 3.54 to 3.15 Å."}, {"method": "r²SCAN+rVV10, roughly, in the small cell", "above_the_lowest_eV": 0.38, "net_spin_μB": 0, "structure": "One Si lies 0.10 Å along the normal and 1.19 Å sideways from a site of Mo, with 4 Te at 2.59 (×3) and 2.61 Å and 2 Mo at 2.67 Å. From it, that site's other neighbours are 1 Te at 3.17 Å. A site of Te is empty, and around it Mo–Mo is 3.77 Å, against 3.54 Å in the perfect sheet. The two sites are 2.71 Å apart."}, {"method": "r²SCAN+rVV10, roughly, in the small cell", "above_the_lowest_eV": 0.82, "net_spin_μB": 2, "structure": "One Si lies 0.34 Å along the normal and 1.01 Å sideways from a site of Mo, with 2 Mo at 2.56 and 2.87 Å and 4 Te at 2.63, 2.70, 2.76 and 2.78 Å. From it, that site's other neighbours are 1 Te at 3.97 Å. A site of Te is empty, and around it Mo–Mo is 3.48 Å, against 3.54 Å in the perfect sheet. The two sites are 2.71 Å apart."}], "run_times": ["r²SCAN+rVV10 single point in our DFT code (36 atoms): 14 s on 4 vCPUs (AMD EPYC).", "r²SCAN+rVV10 rough relaxations of the search, up to eight in turn, in our DFT code, 24 runs (35 atoms): 48 to 1,235 s each on 4 vCPUs (AMD EPYC 9755).", "relaxations with a learned potential, and not DFT (35 atoms): 3 s on one shared H100.", "r²SCAN+rVV10 single point in our DFT code, 7 runs (107 to 108 atoms): 43 to 385 s each on 16 vCPUs (AMD EPYC, AMD EPYC 9755).", "r²SCAN+rVV10 relaxation in our DFT code, 16 runs (107 atoms): 142 to 1,580 s each on 16 vCPUs (AMD EPYC 9755, Intel Xeon 6975P-C).", "HSE06 single point in our DFT code (108 atoms): 14 s on one H100.", "HSE06 relaxation in our DFT code, 15 runs (107 atoms): 14 to 45 s each on one H100.", "HSE06 search for a lower electronic state in our DFT code, 6 runs (107 atoms): 52 to 68 s each on one H100.", "r²SCAN+rVV10 search for a lower electronic state in our DFT code, 7 runs (107 atoms): 595 to 2,165 s each on 16 vCPUs (AMD EPYC 9755, Intel Xeon 6975P-C).", "screened hybrid single point in our DFT code (108 atoms): 31 s on one H200.", "screened hybrid single point with a search for a lower electronic state in our DFT code, 5 runs (107 atoms): 136 to 158 s each on one H100.", "rev-vdW-DF2 single point in our DFT code (108 atoms): 26 s on 16 vCPUs (AMD EPYC).", "rev-vdW-DF2 relaxation with a search for a lower electronic state in our DFT code, 5 runs (107 atoms): 156 to 500 s each on 16 vCPUs (AMD EPYC 9755, Intel Xeon 6975P-C).", "r²SCAN+rVV10 spin–orbit single point in our DFT code (108 atoms): 15 s on one H200.", "r²SCAN+rVV10 spin–orbit single point with a search for a lower electronic state in our DFT code, 5 runs (107 atoms): 23 to 68 s each on one H100."]}